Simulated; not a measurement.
{"series": "Permittivity and gap: rutile TiO₂ with n times 1 Er for Ti and 1 interstitial H, in the lowest arrangement found, stress-free", "what_changes": "the share", "about": "These values are gathered from the members' own records, and the series may have further members that aren't given here. A pair of members is compared in the methods that have both. The methods disagree on it if two put it in opposite orders, each by more than any stated margin, and it's otherwise too close to tell if one is within that margin. Signs are counted likewise. A percentage is null where the mean size is within the margin. Agreement between methods doesn't show that they're right.", "quantities": [{"quantity": "1000 over the mean static permittivity", "methods_and_checks": [{"for": ["n = 0"], "about": "DFT in VASP at 0 K, in small ordered cells, from structures that the learned potential PET-MAD proposed. Each functional has its own relaxations. A ferroelectric cell's permittivity is that of one frozen domain. So a dopant or strain that makes it more polar can lower it here, and yet raise it at room temperature, by bringing the Curie point nearer. No such permittivity has a check against measurements. Of the checks against measurements that bear on such cells, r²SCAN+rVV10 passed 1 and missed 2, as the members' records say. Undoped rutile TiO₂ is much too soft here. Its permittivity in r²SCAN+rVV10 is about 270 along a and 440 along c, against a measured 90 and 167 at room temperature, and 115 and 251 at 4 K (Samara and Peercy). So it probably turns polar too readily with strain or dopants. In PBEsol even the stress-free crystal distorts, by its vibration at (½, ½, ¼), which the real one doesn't."}, {"for": ["n = 1 in 16 formula units, Ti₁₅ErHO₃₂", "n = 1 in 8 formula units, Ti₇ErHO₁₆"], "about": "DFT in VASP at 0 K, in small ordered cells, from structures that the learned potential PET-MAD proposed. Each functional has its own relaxations. A ferroelectric cell's permittivity is that of one frozen domain. So a dopant or strain that makes it more polar can lower it here, and yet raise it at room temperature, by bringing the Curie point nearer. No such permittivity has a check against measurements. Of the checks against measurements that bear on such cells, r²SCAN+rVV10 passed 1 and missed 3, as the members' records say. It missed the check of changes with doping and alloying. A doped cell is one arrangement in one shape of cell, either of which can decide the sign of a change. Undoped rutile TiO₂ is much too soft here. Its permittivity in r²SCAN+rVV10 is about 270 along a and 440 along c, against a measured 90 and 167 at room temperature, and 115 and 251 at 4 K (Samara and Peercy). So it probably turns polar too readily with strain or dopants. In PBEsol even the stress-free crystal distorts, by its vibration at (½, ½, ¼), which the real one doesn't."}], "members": [{"member": "n = 0", "note": "Its own record lists a doubt.", "r²SCAN+rVV10": 3.1, "PBEsol": 2.1, "LDA": 4.1}, {"member": "n = 1 in 16 formula units, Ti₁₅ErHO₃₂", "note": "By formal charges, its ions' shifts give a polarisation in µC/cm² of 6.7 in r²SCAN+rVV10, 9.4 in PBEsol and 5.5 in the LDA. Its own record lists a doubt.", "r²SCAN+rVV10": 4.3, "PBEsol": 4.0, "LDA": 5.3}, {"member": "n = 1 in 8 formula units, Ti₇ErHO₁₆", "note": "By formal charges, its ions' shifts give a polarisation in µC/cm² of 15.3 in r²SCAN+rVV10, 16.5 in PBEsol and 13.2 in the LDA. Its own record lists a doubt.", "r²SCAN+rVV10": 14.3, "PBEsol": 13.7, "LDA": 14.3}], "agreement": {"margin": 0.4, "all methods": {"on_each_member's_sign": {"agree": 3, "disagree": 0}, "on_each_pair's_order": {"agree": 3, "disagree": 0}}, "PBEsol against r²SCAN+rVV10": {"on_each_member's_sign": {"agree": 3, "disagree": 0}, "on_each_pair's_order": {"agree": 3, "disagree": 0}, "mean_difference": -0.633, "mean_absolute_difference_as_percent_of_the_mean_size": 8.8, "mean_absolute_difference_in_changes_between_members_as_percent_of_their_mean_size": 6.3}, "LDA against r²SCAN+rVV10": {"on_each_member's_sign": {"agree": 3, "disagree": 0}, "on_each_pair's_order": {"agree": 3, "disagree": 0}, "mean_difference": 0.667, "mean_absolute_difference_as_percent_of_the_mean_size": 9.2, "mean_absolute_difference_in_changes_between_members_as_percent_of_their_mean_size": 8.9}}}, {"quantity": "the permittivity between fields of ±1 MV/cm along the most polarisable axis", "methods_and_checks": [{"for": ["n = 0"], "about": "DFT in VASP at 0 K, in small ordered cells, from structures that the learned potential PET-MAD proposed. Each functional has its own relaxations. Of the checks against measurements that bear on such cells, r²SCAN+rVV10 passed none and missed 1, as the members' records say."}, {"for": ["n = 1 in 16 formula units, Ti₁₅ErHO₃₂", "n = 1 in 8 formula units, Ti₇ErHO₁₆"], "about": "DFT in VASP at 0 K, in small ordered cells, from structures that the learned potential PET-MAD proposed. Each functional has its own relaxations. Of the checks against measurements that bear on such cells, r²SCAN+rVV10 passed none and missed 1, as the members' records say. A doped cell is one arrangement in one shape of cell, either of which can decide the sign of a change."}], "members": [{"member": "n = 0", "note": "Its own record lists a doubt.", "r²SCAN+rVV10": 304.0, "PBEsol": 415.0, "LDA": 272.0}, {"member": "n = 1 in 16 formula units, Ti₁₅ErHO₃₂", "note": "The field switches it in PBEsol. Its own record lists a doubt.", "r²SCAN+rVV10": 264.0, "PBEsol": 336.0, "LDA": 227.0}, {"member": "n = 1 in 8 formula units, Ti₇ErHO₁₆", "note": "Its own record lists a doubt.", "r²SCAN+rVV10": 74.8, "PBEsol": 81.1, "LDA": 77.7}], "agreement": {"margin": 8.2, "all methods": {"on_each_member's_sign": {"agree": 3, "disagree": 0}, "on_each_pair's_order": {"agree": 3, "disagree": 0}}, "PBEsol against r²SCAN+rVV10": {"on_each_member's_sign": {"agree": 3, "disagree": 0}, "on_each_pair's_order": {"agree": 3, "disagree": 0}, "mean_difference": 63.1, "mean_absolute_difference_as_percent_of_the_mean_size": 29.4, "mean_absolute_difference_in_changes_between_members_as_percent_of_their_mean_size": 45.7}, "LDA against r²SCAN+rVV10": {"on_each_member's_sign": {"agree": 3, "disagree": 0}, "on_each_pair's_order": {"agree": 3, "disagree": 0}, "mean_difference": -22.0, "mean_absolute_difference_as_percent_of_the_mean_size": 11.2, "mean_absolute_difference_in_changes_between_members_as_percent_of_their_mean_size": 17.4}}}, {"quantity": "the gap, in eV", "methods_and_checks": [{"for": ["n = 0"], "about": "DFT in VASP at 0 K, in small ordered cells, from structures that the learned potential PET-MAD proposed. Each functional has its own relaxations, but for the hybrids and any G₀W₀, which are on the r²SCAN+rVV10 structures. Of the checks against measurements that bear on such cells, HSE06 passed 1 and missed none, as the members' records say."}, {"for": ["n = 1 in 16 formula units, Ti₁₅ErHO₃₂", "n = 1 in 8 formula units, Ti₇ErHO₁₆"], "about": "DFT in VASP at 0 K, in small ordered cells, from structures that the learned potential PET-MAD proposed. Each functional has its own relaxations, but for the hybrids and any G₀W₀, which are on the r²SCAN+rVV10 structures. Of the checks against measurements that bear on such cells, HSE06 passed 1 and missed none, as the members' records say. A doped cell is one arrangement in one shape of cell, either of which can decide the sign of a change."}], "members": [{"member": "n = 0", "note": "Its own record lists a doubt.", "r²SCAN+rVV10": 2.21, "PBEsol": 1.87, "LDA": 1.84, "HSE06": 3.4, "dielectric-dependent hybrid": 3.0, "G₀W₀": 3.56}, {"member": "n = 1 in 16 formula units, Ti₁₅ErHO₃₂", "note": "Its own record lists a doubt.", "r²SCAN+rVV10": 2.29, "PBEsol": 1.96, "LDA": 1.93, "HSE06": 3.49, "dielectric-dependent hybrid": 3.19}, {"member": "n = 1 in 8 formula units, Ti₇ErHO₁₆", "note": "Its own record lists a doubt.", "r²SCAN+rVV10": 2.58, "PBEsol": 2.23, "LDA": 2.18, "HSE06": 3.77, "dielectric-dependent hybrid": 3.59}], "agreement": {"margin": 0.02, "all methods": {"on_each_member's_sign": {"agree": 3, "disagree": 0}, "on_each_pair's_order": {"agree": 3, "disagree": 0}}, "PBEsol against r²SCAN+rVV10": {"on_each_member's_sign": {"agree": 3, "disagree": 0}, "on_each_pair's_order": {"agree": 3, "disagree": 0}, "mean_difference": -0.34, "mean_absolute_difference_as_percent_of_the_mean_size": 14.4, "mean_absolute_difference_in_changes_between_members_as_percent_of_their_mean_size": 5.4}, "LDA against r²SCAN+rVV10": {"on_each_member's_sign": {"agree": 3, "disagree": 0}, "on_each_pair's_order": {"agree": 3, "disagree": 0}, "mean_difference": -0.377, "mean_absolute_difference_as_percent_of_the_mean_size": 16.0, "mean_absolute_difference_in_changes_between_members_as_percent_of_their_mean_size": 10.8}, "HSE06 against r²SCAN+rVV10": {"on_each_member's_sign": {"agree": 3, "disagree": 0}, "on_each_pair's_order": {"agree": 3, "disagree": 0}, "mean_difference": 1.19, "mean_absolute_difference_as_percent_of_the_mean_size": 50.6, "mean_absolute_difference_in_changes_between_members_as_percent_of_their_mean_size": 2.7}, "dielectric-dependent hybrid against r²SCAN+rVV10": {"on_each_member's_sign": {"agree": 3, "disagree": 0}, "on_each_pair's_order": {"agree": 3, "disagree": 0}, "mean_difference": 0.9, "mean_absolute_difference_as_percent_of_the_mean_size": 38.1, "mean_absolute_difference_in_changes_between_members_as_percent_of_their_mean_size": 59.5}}}]}